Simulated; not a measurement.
{"material": "Ir(001) on InTaO₄(010) (wolframite structure)", "family": "metal films on oxides and halides", "design": {"metal": "Ir(001)", "substrate": "InTaO4(010)"}, "interface": "Ir(001) on InTaO₄(010) (wolframite structure)", "metal_structure": "fcc", "model": "A clean film on a clean face, at 0 K. It is strained to a common cell with at least six of its atoms to a layer, and never to a smaller one or a multiple of that, even where the two lattices match, so it usually meets the face at many different sites. The work of adhesion is the work to part them, or twice the metal's surface energy if that is less. The contact angle follows from it by the Young–Dupré equation.", "method": "r²SCAN+rVV10 with PAW at 450 eV, in the DFT code. The learned potential PET-MAD searched for the face's reconstruction and the film's placing, and DFT relaxed the lowest that it found, with the ceramic's lower half held and the film's outer layers rigid. There is no dipole correction. Each material's crystal and surface energy, and an insulator's band edges, were calculated once beforehand, and aren't among this design's timed runs.", "check_against_measurements": {"summary": "The work of adhesion was compared with published wetting, mostly read at second hand (Harding 1970, Ogino 1973, Li 1992, Gladkikh 2015, and others). Nearly all is of liquid drops, whose works were divided by 0.78, the median ratio of the liquids' measured tensions to the calculated surface energies. On 46 pairs, changes were 0.73 J/m² off, against 0.84 for predicting none, but changes of substrate alone were no better than predicting none, and Fe, Co and Ni on silica came out about 1 J/m² too low. So the least change is supported only for a change of metal. A single contact angle, fitted to all pairs, does better, at 0.60. Pairs that reacted in the laboratory were left out, though some are allowed here, such as Ti on MgO. The angle was not scored, and the height and the barrier are unchecked. Three pairs that were found later, on Y₂O₃ and BaTiO₃, were missed by 0.4 to 0.6 J/m², and leave those figures nearly as they are. Only 16 of the listed crystals were compared, so the rest are unchecked, as are films of Sb, Bi and compounds.", "properties": {"work of adhesion": {"bar": "missed, with an error in a change of 0.73 J/m² where at most 0.45 was allowed, and 73% of signs right where 80% were needed", "least_change_taken_as_resolved": "0.8 J/m²"}}, "failed": {"a work of adhesion's change between two substrates": "an error in a change of 0.68 J/m², against a bar of 0.45 and 0.60 for predicting no change"}}, "warnings": ["There is no Hubbard U, and no spin unless the metal is a magnet, so electrons that pass to the oxide's cations are poorly described."], "work_of_adhesion_J_per_m2": 1.82, "work_to_part_J_per_m2": 1.82, "work_to_part_before_sides_relax_J_per_m2": 2.58, "work_to_part_by_PET_MAD_J_per_m2": 1.21, "given_back_as_sides_relax_J_per_m2": {"film": 0.11, "ceramic": 0.64}, "contact_angle_degrees": 119, "metal_surface_energy_J_per_m2": 3.55, "ceramic_surface_energy_mean_of_both_faces_J_per_m2": 1.17, "first_layer_above_highest_ceramic_atom_angstrom": 2.0, "first_layer_to_nearest_ceramic_atom": {"Ir–O": {"least_angstrom": 2.09, "mean_angstrom": 2.51, "film_atoms": 13, "film_atoms_near_the_least": 8, "near_means_within_angstrom": 0.35}, "Ir–In": {"least_angstrom": 2.59, "mean_angstrom": 3.08, "film_atoms": 13, "film_atoms_near_the_least": 7, "near_means_within_angstrom": 0.35}, "Ir–Ta": {"least_angstrom": 3.45, "mean_angstrom": 3.9, "film_atoms": 13, "film_atoms_near_the_least": 4, "near_means_within_angstrom": 0.35}}, "in_the_top_angstrom_of_a_cell_of_the_bare_face": "2 O and 1 In", "area_angstrom2": 99.6, "film_principal_strains": [0.0565, -0.0136], "angle_as_laid_between_film_shortest_in_plane_bond_and_face_shortest_repeat_degrees": 35.9, "k_mesh": [3, 3, 1], "electron_barrier_with_HSE06_edges_eV": 2.0, "ceramic_HSE06_gap_on_its_mesh_eV": 5.46, "barrier_range_over_the_middle_atoms_eV": 0.18, "barrier_definition": "The bulk's HSE06 conduction edge, lined up on the electrostatic potential at the slab's middle atoms, less the slab's r²SCAN+rVV10 Fermi level. The range is the span of those atoms' line-ups. That span is between single sites of a thin, relaxed slab, and isn't the mean's error. In 173 test designs the innermost atoms alone moved the mean by at most about 0.25 eV.", "bulk_HSE06_and_r2SCAN_edges_seconds_on_16_CPUs": 35, "crystals": ["InTaO₄ is indexed in P2/c, with a = 4.831 Å, b = 5.777 Å, c = 5.155 Å, β = 91.3°, as DFT relaxed it. It started from the Crystallography Open Database's entry 4329321, which PET-MAD relaxed first."], "structure_relaxed_by_PET_MAD": {"cell_angstrom": [[-0.219, 9.66, 0.0], [-10.31, 0.0, 0.0], [0.0, 0.0, 28.957]], "elements": ["O", "O", "O", "O", "O", "O", "O", "O", "In", "In", "In", "In", "Ta", "Ta", "Ta", "Ta", "O", "O", "O", "O", "O", "O", "O", "O", "O", "O", "O", "O", "O", "O", "O", "O", "Ta", "Ta", "Ta", "Ta", "In", "In", "In", "In", "O", "O", "O", "O", "O", "O", "O", "O", "O", "O", "O", "O", "O", "O", "O", "O", "In", "In", "In", "In", "Ta", "Ta", "Ta", "Ta", "O", "O", "O", "O", "O", "O", "O", "O", "O", "O", "O", "O", "O", "O", "O", "O", "Ta", "Ta", "Ta", "Ta", "In", "In", "In", "In", "O", "O", "O", "O", "O", "O", "O", "O", "Ir", "Ir", "Ir", "Ir", "Ir", "Ir", "Ir", "Ir", "Ir", "Ir", "Ir", "Ir", "Ir", "Ir", "Ir", "Ir", "Ir", "Ir", "Ir", "Ir", "Ir", "Ir", "Ir", "Ir", "Ir", "Ir", "Ir", "Ir", "Ir", "Ir", "Ir", "Ir", "Ir", "Ir", "Ir", "Ir", "Ir", "Ir", "Ir", "Ir", "Ir", "Ir", "Ir", "Ir", "Ir", "Ir", "Ir", "Ir", "Ir", "Ir", "Ir", "Ir"], "positions_angstrom": [[-2.293, 1.256, 5.5], [-7.448, 1.256, 5.5], [-2.403, 6.086, 5.5], [-7.558, 6.086, 5.5], [-0.39, 3.577, 5.501], [-5.544, 3.577, 5.501], [-0.499, 8.406, 5.501], [-5.654, 8.406, 5.501], [-3.864, 0.001, 6.025], [-9.018, 0.001, 6.025], [-3.973, 4.831, 6.025], [-9.128, 4.831, 6.025], [-1.342, 2.416, 6.626], [-6.496, 2.416, 6.626], [-1.451, 7.246, 6.626], [-6.606, 7.246, 6.626], [-4.913, 1.354, 7.151], [-10.067, 1.354, 7.151], [-5.022, 6.184, 7.151], [-10.177, 6.184, 7.151], [-2.926, 3.478, 7.151], [-8.081, 3.478, 7.151], [-3.035, 8.308, 7.151], [-8.19, 8.308, 7.151], [-0.385, 3.458, 8.292], [-5.54, 3.458, 8.292], [-0.495, 8.288, 8.292], [-5.65, 8.288, 8.292], [-2.3, 1.372, 8.292], [-7.455, 1.372, 8.292], [-2.409, 6.202, 8.292], [-7.564, 6.202, 8.292], [-3.92, 2.414, 8.741], [-9.075, 2.414, 8.741], [-4.03, 7.244, 8.741], [-9.184, 7.244, 8.741], [-1.508, 9.659, 9.555], [-6.662, 9.659, 9.555], [-1.398, 4.83, 9.555], [-6.553, 4.83, 9.555], [-3.17, 3.668, 9.925], [-8.324, 3.668, 9.925], [-3.279, 8.497, 9.925], [-8.434, 8.497, 9.925], [-4.672, 1.162, 9.925], [-9.827, 1.162, 9.925], [-4.782, 5.992, 9.925], [-9.936, 5.992, 9.925], [-2.074, 1.16, 11.358], [-7.25, 1.146, 11.284], [-2.218, 6.004, 11.336], [-7.368, 6.01, 11.259], [-0.579, 3.653, 11.335], [-5.739, 3.648, 11.257], [-0.723, 8.498, 11.358], [-5.857, 8.512, 11.284], [-4.08, 9.664, 11.614], [-9.245, 9.652, 11.614], [-3.988, 4.826, 11.601], [-9.118, 4.831, 11.602], [-1.321, 2.418, 12.54], [-6.475, 2.394, 12.46], [-1.476, 7.239, 12.54], [-6.634, 7.266, 12.461], [-4.823, 1.376, 12.938], [-9.991, 1.343, 12.96], [-5.001, 6.199, 12.893], [-10.163, 6.166, 12.9], [-2.945, 3.492, 12.9], [-8.108, 3.457, 12.892], [-3.117, 8.311, 12.961], [-8.286, 8.282, 12.939], [-0.391, 3.447, 14.186], [-5.536, 3.528, 13.973], [-0.543, 8.253, 14.212], [-5.723, 8.322, 14.044], [-2.256, 1.405, 14.212], [-7.382, 1.334, 14.044], [-2.404, 6.208, 14.188], [-7.572, 6.13, 13.976], [-3.893, 2.499, 14.454], [-9.032, 2.418, 14.445], [-4.074, 7.235, 14.446], [-9.215, 7.159, 14.456], [-1.291, -0.002, 15.557], [-6.443, -0.003, 15.368], [-1.397, 4.825, 15.56], [-6.554, 4.828, 15.214], [-3.312, 3.806, 15.694], [-8.124, 3.504, 15.719], [-3.54, 8.411, 15.82], [-8.334, 8.12, 15.823], [-4.776, 1.539, 15.822], [-9.565, 1.241, 15.819], [-4.984, 6.148, 15.717], [-9.798, 5.85, 15.694], [-2.029, 16.325, 17.863], [-2.659, 10.445, 17.915], [-4.2, 8.224, 17.786], [-3.588, 14.078, 17.75], [-5.145, 11.813, 17.791], [-6.664, 9.655, 17.955], [-8.189, 7.501, 17.792], [-5.964, 15.625, 17.677], [-7.585, 13.349, 17.677], [-9.132, 11.092, 17.784], [-0.361, 8.868, 17.915], [-9.963, 14.897, 17.749], [-1.212, 12.65, 17.862], [0.212, 7.029, 19.671], [-0.733, 10.777, 19.699], [-2.284, 8.539, 19.699], [-1.617, 14.489, 19.662], [-3.227, 12.286, 19.672], [-4.653, 10.015, 19.679], [-6.108, 7.75, 19.619], [-3.999, 15.927, 19.608], [-5.634, 13.724, 19.541], [-7.216, 11.563, 19.618], [-8.673, 9.299, 19.678], [-7.907, 15.248, 19.541], [-9.546, 13.044, 19.608], [-2.057, 16.346, 21.54], [-2.715, 10.401, 21.54], [-4.251, 8.172, 21.54], [-3.592, 14.116, 21.54], [-5.128, 11.887, 21.54], [-6.664, 9.658, 21.54], [-8.199, 7.429, 21.54], [-6.005, 15.602, 21.54], [-7.541, 13.373, 21.54], [-9.076, 11.144, 21.54], [-0.302, 8.915, 21.54], [-9.954, 14.859, 21.54], [-1.18, 12.63, 21.54], [0.136, 7.058, 23.457], [-0.741, 10.773, 23.457], [-2.277, 8.544, 23.457], [-1.618, 14.488, 23.457], [-3.154, 12.259, 23.457], [-4.69, 10.03, 23.457], [-6.225, 7.8, 23.457], [-4.031, 15.974, 23.457], [-5.567, 13.745, 23.457], [-7.102, 11.516, 23.457], [-8.638, 9.287, 23.457], [-7.98, 15.231, 23.457], [-9.515, 13.002, 23.457]]}, "structure_relaxed_by_DFT": {"cell_angstrom": [[-0.219, 9.66, 0.0], [-10.31, 0.0, 0.0], [0.0, 0.0, 28.957]], "elements": ["O", "O", "O", "O", "O", "O", "O", "O", "In", "In", "In", "In", "Ta", "Ta", "Ta", "Ta", "O", "O", "O", "O", "O", "O", "O", "O", "O", "O", "O", "O", "O", "O", "O", "O", "Ta", "Ta", "Ta", "Ta", "In", "In", "In", "In", "O", "O", "O", "O", "O", "O", "O", "O", "O", "O", "O", "O", "O", "O", "O", "O", "In", "In", "In", "In", "Ta", "Ta", "Ta", "Ta", "O", "O", "O", "O", "O", "O", "O", "O", "O", "O", "O", "O", "O", "O", "O", "O", "Ta", "Ta", "Ta", "Ta", "In", "In", "In", "In", "O", "O", "O", "O", "O", "O", "O", "O", "Ir", "Ir", "Ir", "Ir", "Ir", "Ir", "Ir", "Ir", "Ir", "Ir", "Ir", "Ir", "Ir", "Ir", "Ir", "Ir", "Ir", "Ir", "Ir", "Ir", "Ir", "Ir", "Ir", "Ir", "Ir", "Ir", "Ir", "Ir", "Ir", "Ir", "Ir", "Ir", "Ir", "Ir", "Ir", "Ir", "Ir", "Ir", "Ir", "Ir", "Ir", "Ir", "Ir", "Ir", "Ir", "Ir", "Ir", "Ir", "Ir", "Ir", "Ir", "Ir"], "positions_angstrom": [[-2.293, 1.256, 5.5], [-7.448, 1.256, 5.5], [-2.403, 6.086, 5.5], [-7.558, 6.086, 5.5], [-0.39, 3.577, 5.501], [-5.544, 3.577, 5.501], [-0.499, 8.406, 5.501], [-5.654, 8.406, 5.501], [-3.864, 0.001, 6.025], [-9.018, 0.001, 6.025], [-3.973, 4.831, 6.025], [-9.128, 4.831, 6.025], [-1.342, 2.416, 6.626], [-6.496, 2.416, 6.626], [-1.451, 7.246, 6.626], [-6.606, 7.246, 6.626], [-4.913, 1.354, 7.151], [-10.067, 1.354, 7.151], [-5.022, 6.184, 7.151], [-10.177, 6.184, 7.151], [-2.926, 3.478, 7.151], [-8.081, 3.478, 7.151], [-3.035, 8.308, 7.151], [-8.19, 8.308, 7.151], [-0.385, 3.458, 8.292], [-5.54, 3.458, 8.292], [-0.495, 8.288, 8.292], [-5.65, 8.288, 8.292], [-2.3, 1.372, 8.292], [-7.455, 1.372, 8.292], [-2.409, 6.202, 8.292], [-7.564, 6.202, 8.292], [-3.92, 2.414, 8.741], [-9.075, 2.414, 8.741], [-4.03, 7.244, 8.741], [-9.184, 7.244, 8.741], [-1.508, 9.659, 9.555], [-6.662, 9.659, 9.555], [-1.398, 4.83, 9.555], [-6.553, 4.83, 9.555], [-3.17, 3.668, 9.925], [-8.324, 3.668, 9.925], [-3.279, 8.497, 9.925], [-8.434, 8.497, 9.925], [-4.672, 1.162, 9.925], [-9.827, 1.162, 9.925], [-4.782, 5.992, 9.925], [-9.936, 5.992, 9.925], [-2.078, 1.165, 11.327], [-7.257, 1.151, 11.264], [-2.219, 6.005, 11.307], [-7.366, 6.012, 11.242], [-0.578, 3.653, 11.308], [-5.741, 3.646, 11.243], [-0.719, 8.493, 11.327], [-5.85, 8.507, 11.265], [-4.078, 9.665, 11.634], [-9.247, 9.653, 11.633], [-3.99, 4.827, 11.618], [-9.116, 4.832, 11.618], [-1.323, 2.42, 12.527], [-6.484, 2.396, 12.459], [-1.474, 7.238, 12.527], [-6.623, 7.262, 12.459], [-4.841, 1.376, 12.922], [-10.003, 1.352, 12.942], [-4.999, 6.198, 12.886], [-10.163, 6.169, 12.882], [-2.944, 3.488, 12.882], [-8.108, 3.46, 12.887], [-3.104, 8.306, 12.942], [-8.266, 8.281, 12.922], [-0.401, 3.456, 14.153], [-5.547, 3.525, 13.966], [-0.529, 8.263, 14.166], [-5.711, 8.318, 14.035], [-2.269, 1.393, 14.165], [-7.397, 1.339, 14.034], [-2.397, 6.201, 14.152], [-7.561, 6.132, 13.965], [-3.899, 2.491, 14.447], [-9.045, 2.424, 14.455], [-4.063, 7.232, 14.455], [-9.208, 7.166, 14.447], [-1.29, -0.002, 15.532], [-6.445, -0.001, 15.371], [-1.399, 4.829, 15.559], [-6.554, 4.828, 15.231], [-3.33, 3.823, 15.652], [-8.162, 3.528, 15.711], [-3.515, 8.442, 15.776], [-8.341, 8.147, 15.783], [-4.767, 1.508, 15.783], [-9.592, 1.213, 15.775], [-4.946, 6.128, 15.711], [-9.776, 5.833, 15.652], [-2.033, 16.328, 17.842], [-2.669, 10.441, 17.887], [-4.218, 8.23, 17.755], [-3.544, 14.076, 17.719], [-5.148, 11.811, 17.761], [-6.664, 9.657, 17.962], [-8.18, 7.502, 17.761], [-5.999, 15.632, 17.676], [-7.547, 13.34, 17.676], [-9.11, 11.084, 17.755], [-0.349, 8.872, 17.887], [-10.003, 14.898, 17.719], [-1.204, 12.644, 17.842], [0.197, 7.032, 19.628], [-0.723, 10.776, 19.637], [-2.295, 8.537, 19.637], [-1.618, 14.486, 19.618], [-3.215, 12.281, 19.628], [-4.654, 10.015, 19.631], [-6.124, 7.751, 19.592], [-4.017, 15.939, 19.569], [-5.615, 13.73, 19.523], [-7.204, 11.562, 19.592], [-8.674, 9.299, 19.631], [-7.932, 15.243, 19.523], [-9.529, 13.034, 19.569], [-2.057, 16.344, 21.498], [-2.716, 10.4, 21.498], [-4.251, 8.17, 21.498], [-3.593, 14.115, 21.498], [-5.128, 11.886, 21.498], [-6.664, 9.656, 21.498], [-8.2, 7.427, 21.498], [-6.006, 15.601, 21.498], [-7.541, 13.372, 21.498], [-9.077, 11.143, 21.498], [-0.303, 8.914, 21.498], [-9.954, 14.858, 21.498], [-1.18, 12.629, 21.498], [0.136, 7.056, 23.415], [-0.741, 10.771, 23.415], [-2.277, 8.542, 23.415], [-1.619, 14.486, 23.415], [-3.154, 12.257, 23.415], [-4.69, 10.028, 23.415], [-6.225, 7.799, 23.415], [-4.031, 15.972, 23.415], [-5.567, 13.743, 23.415], [-7.103, 11.514, 23.415], [-8.638, 9.285, 23.415], [-7.98, 15.229, 23.415], [-9.515, 13.0, 23.415]]}, "run_times": ["search of a film's placings with PET-MAD (148 atoms): 97 s on 16 vCPUs (AMD EPYC).", "r²SCAN+rVV10 relaxation of a slab, 5 runs (52 to 148 atoms): 79 to 587 s each on 16 vCPUs (AMD EPYC, Intel Xeon).", "r²SCAN+rVV10 levels of a slab (148 atoms): 186 s on 16 vCPUs (AMD EPYC)."]}